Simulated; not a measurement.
{"formula": "Ag5In", "space_group": "Amm2", "property": "Bader charges", "method": {"name": "r²SCAN, with Bader's analysis of the density", "program": "our DFT code", "known_error": "In our tests on over 100 crystals, our DFT code's and VASP's mean charges of an element differed by 0.01 e in the median, and by about 0.3 e at most, in perchlorates, where our DFT code's match a calculation with all the electrons."}, "notes": ["Sites are numbered by element in the order of the structure's list, and are given only where an element's atoms differ by 0.05 e or more.", "A Bader charge is not an oxidation state: in a salt it's usually smaller, and in an alloy it also counts how the atoms share the space.", "Our own script averages the atoms' charges, and gives any maximum of the density on a bond between two like atoms of a non-metal or metalloid to those atoms.", "Electrons between the atoms, as in an electride, count as an atom's unless the density has a maximum there."], "structure": {"cell": {"a": 4.783, "b": 3.018, "c": 15.02}, "sites": [["Ag", "2a", 0, 0, 0], ["Ag", "2a", 0, 0, 0.3301], ["Ag", "2a", 0, 0, 0.6641], ["Ag", "2b", 0.5, 0, 0.2132], ["Ag", "2b", 0.5, 0, 0.5511], ["In", "2b", 0.5, 0, 0.8824]], "relaxed_in": "r²SCAN", "starting_structure": "a calculated one from the Alexandria database"}, "values": {"mean_charges_e": {"Ag": -0.07, "In": 0.35}, "charges_of_unlike_sites_e": {"Ag1": -0.06, "Ag2": -0.15, "Ag3": 0.0, "Ag4": -0.07, "Ag5": -0.07}, "mean_basin_volumes_Å3": {"Ag": 18.0, "In": 18.6}}, "ground_state": {"method": "r²SCAN", "program": "our DFT code", "energy_above_hull_meV_per_atom": 20, "magnetic_order": "none"}, "notes_on_the_results": {"notes": ["The remaining notes are on the crystal's structure and ground state.", "Another structure of this formula, one from Alexandria in space group C2/m, lies 20 meV per atom below the crystal."]}, "run_times": {"this_property": ["Our DFT code, r²SCAN single point with Bader charges (6 atoms, 972 k-points): 49 s on 4 vCPUs (Intel Xeon)."]}}